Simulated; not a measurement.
{"material": "LaPt2B", "space_group": "P6_222 (180)", "method": "Plane-wave PAW DFT in our DFT code, on a perfect, fully ordered crystal, which may really be disordered, or stable only at another pressure or temperature. The main method, r²SCAN, relaxed it at 0 K within its space group, and searched its primitive cell for a lower electronic or magnetic state. Its Fermi surface is in r²SCAN, PBEsol, LAK (the meta-GGA of Lebeda, Aschebrock and Kümmel), HSE06 and r²SCAN with spin–orbit coupling, all from that structure and any moments, with no further search. Spin–orbit coupling is left out unless it's named. The interpolated bands were cut into sheets at a row of energies, for a thermal mean at 295 K, and Chambers's formula was summed over the electrons' semiclassical orbits on them, without magnetic breakdown. Except in any section on phonons, the scattering isn't calculated. Every state is assumed to have either the same mean free path λ or the same relaxation time, whose size then cancels from the weak-field Hall coefficient. In r²SCAN with spin–orbit coupling the sheets are the program's coarser ones, since the run with the usual ones failed. The Hall tensors for assumed scattering in r²SCAN with spin–orbit coupling, at 295 K, and any bands' parts of them, come instead from further runs, in which our own code summed the weak-field limit of Chambers's formula over the sheets' triangles, with no orbits. Those sheets were cut at the usual accuracy, though in r²SCAN with spin–orbit coupling without the program's optional refinement.", "definitions": "The Hall tensor R is that of E = (R B) × J, and is negative for electrons. Its mean is a third of its trace. The Hall density is 1/|eR|, from that mean, and counts the carriers only for a single round pocket. ρλ is the resistivity times an equal path, and its mean is that of the mean conductivity. The Hall mobility is the size of the mean R over the mean resistivity, so in an anisotropic metal it mixes directions. It's left out where the anisotropy is extreme, or puts it above the mobility for every choice of axes. The ballistic conductance is per area of the named plane. x lies along a, y in the plane of a and b, and z at right angles to both.", "tests": "Our tests, as shares of a Hall tensor's largest component (or of 0.5e-10 m³/C, if that is more), for assumed scattering: in the main method, finer meshes and sheets moved about 4,000 metals' tensors at 0 K by a median 0.3%, about one in 100 by over 10%, and the worst by 56%. Our own sum over the triangles stands in for the orbits where the usual sheets failed, where ρλ differs over tenfold between directions, or where the tensors at 0 and 295 K lie very far apart. In PBEsol, VASP with BoltzTraP2 repeated 131 cells of up to 8 atoms within a median 2.5% for equal paths and 5% for equal times, though a tenth were over about 20% off, and the worst 73%. The finer settings moved the mean transverse magnetoresistance at 100 T nm by a median 0.3% of itself and up to 20%, where it's over 0.001%. HSE06's k-mesh is twice as coarse as the others', and neither it nor the phonons' meshes were tested.", "lab_check": "Our Hall coefficients missed their lab check, which was fixed beforehand for equal paths. In 15 nonmagnetic compounds at room temperature, two of them silicides and none an aluminide, the main method's differed from the measured ones by a median 59%, with one sign wrong, and 5 of 14 elements' signs were wrong too. For equal times the compounds' differed by 57%, with no sign wrong. With the phonons' own scattering they differed by 39%, with no sign wrong, in the 14 that gave a value. Most of the measurements are of films or were read off figures, and three doubtful ones were left out. Other studies of three of our worst misses, which we looked for only afterwards, differ from those used by up to tenfold and lie nearer to ours, so these figures may overstate our errors up to twofold.", "series": ["Crystals in P6_222 with 3 B, 6 Pt and 3 X in the primitive cell: Hall coefficients"], "doubts": ["Some of these results are doubtful; see the notes after them."], "with_the_phonons'_scattering": "Its phonons weren't calculated, so its stability is unchecked too.", "Hall_coefficient_at_295_K_for_assumed_scattering_1e-10_m3_C": {"r²SCAN": {"equal_mean_free_paths": {"field along a": 0.858, "field along c": -20.3, "mean": -6.19}, "equal_relaxation_times": {"field along a": -3.65, "field along c": -23.3, "mean": -10.2}}, "PBEsol": {"equal_mean_free_paths": {"field along a": 0.584, "field along c": -20.4, "mean": -6.4}, "equal_relaxation_times": {"field along a": -3.95, "field along c": -23.2, "mean": -10.4}}, "LAK": {"equal_mean_free_paths": {"field along a": 1.09, "field along c": -19.8, "mean": -5.87}, "equal_relaxation_times": {"field along a": -3.44, "field along c": -23.0, "mean": -9.96}}, "HSE06": {"equal_mean_free_paths": {"field along a": 0.143, "field along c": -21.4, "mean": -7.04}, "equal_relaxation_times": {"field along a": -8.77, "field along c": -29.8, "mean": -15.8}}, "r²SCAN with spin–orbit coupling": {"equal_mean_free_paths": {"field along a": 2.71, "field along c": -22.0, "mean": -5.53}, "equal_relaxation_times": {"field along a": -2.02, "field along c": -26.6, "mean": -10.2}}}, "its_mean_for_equal_paths": {"sign": "All 5 methods with a value have it negative, though they share that assumption.", "range_across_methods_1e-10_m3_C": 1.51, "as_percent_of_their_mean_size": 24.0}, "from_that_mean": {"r²SCAN": {"sign": "as of electrons", "Hall_density_1e22_per_cm3": 1.01, "Hall_density_per_atom": 0.179, "Hall_mobility_for_each_nm_of_path_cm2_V_s": 2.09}, "PBEsol": {"sign": "as of electrons", "Hall_density_1e22_per_cm3": 0.975, "Hall_density_per_atom": 0.173, "Hall_mobility_for_each_nm_of_path_cm2_V_s": 2.19}, "LAK": {"sign": "as of electrons", "Hall_density_1e22_per_cm3": 1.06, "Hall_density_per_atom": 0.189, "Hall_mobility_for_each_nm_of_path_cm2_V_s": 1.99}, "HSE06": {"sign": "as of electrons", "Hall_density_1e22_per_cm3": 0.886, "Hall_density_per_atom": 0.157, "Hall_mobility_for_each_nm_of_path_cm2_V_s": 2.19}, "r²SCAN with spin–orbit coupling": {"sign": "as of electrons", "Hall_density_1e22_per_cm3": 1.13, "Hall_density_per_atom": 0.2, "Hall_mobility_for_each_nm_of_path_cm2_V_s": 1.65}}, "by_band_in_r²SCAN_for_equal_paths": {"about": "The bands near the Fermi level, upwards in energy, but for those with next to no part. Two that a screw axis sticks together on a face of the zone count as one.", "bands": [{"percent_of_the_conductivity": 0.0, "part_of_the_mean_Hall_coefficient_1e-10_m3_C": 0.009}, {"percent_of_the_conductivity": 45.9, "part_of_the_mean_Hall_coefficient_1e-10_m3_C": 5.2}, {"percent_of_the_conductivity": 31.7, "part_of_the_mean_Hall_coefficient_1e-10_m3_C": -4.54}, {"percent_of_the_conductivity": 15.5, "part_of_the_mean_Hall_coefficient_1e-10_m3_C": -3.93}, {"percent_of_the_conductivity": 4.2, "part_of_the_mean_Hall_coefficient_1e-10_m3_C": -1.62}, {"percent_of_the_conductivity": 2.7, "part_of_the_mean_Hall_coefficient_1e-10_m3_C": -1.3}]}, "magnetoresistance": {"about": "The rise of the resistivity in a field, in % and to no finer than 0.001, for equal paths. It depends only on the field times the path. A mean is over fields and currents along x, y and z. These values have no lab check.", "transverse_mean": {"r²SCAN": {"100 T nm": 1.4, "1000 T nm": 47.0}, "PBEsol": {"100 T nm": 1.4, "1000 T nm": 48.0}, "LAK": {"100 T nm": 1.4, "1000 T nm": 46.0}, "HSE06": {"100 T nm": 1.5, "1000 T nm": 50.0}, "r²SCAN with spin–orbit coupling": {"100 T nm": 1.4, "1000 T nm": 46.0}}, "longitudinal_mean": {"r²SCAN": {"100 T nm": 0.41, "1000 T nm": 8.8}, "PBEsol": {"100 T nm": 0.4, "1000 T nm": 8.7}, "LAK": {"100 T nm": 0.42, "1000 T nm": 8.8}, "HSE06": {"100 T nm": 0.4, "1000 T nm": 8.9}, "r²SCAN with spin–orbit coupling": {"100 T nm": 0.41, "1000 T nm": 8.4}}, "in_r²SCAN_at_100_T_nm": {"field along x": {"current along x": 0.58, "current along y": 1.7, "current along z": 1.2}, "field along y": {"current along x": 1.7, "current along y": 0.58, "current along z": 1.2}, "field along z": {"current along x": 1.3, "current along y": 1.3, "current along z": 0.082}}}, "Fermi_surface": {"r²SCAN": {"rho_lambda_1e-16_ohm_m2": {"along a": 35.7, "along c": 22.1, "mean": 29.6}, "mean_speed_1e5_m_s": 4.47, "ballistic_conductance_1e15_S_m2": {"(0001)": 0.296, "(10-10)": 0.222, "(11-20)": 0.224, "(10-11)": 0.25}}, "PBEsol": {"rho_lambda_1e-16_ohm_m2": {"along a": 35.9, "along c": 21.2, "mean": 29.2}, "mean_speed_1e5_m_s": 4.18, "ballistic_conductance_1e15_S_m2": {"(0001)": 0.305, "(10-10)": 0.222, "(11-20)": 0.224, "(10-11)": 0.254}}, "LAK": {"rho_lambda_1e-16_ohm_m2": {"along a": 35.3, "along c": 22.3, "mean": 29.6}, "mean_speed_1e5_m_s": 4.56, "ballistic_conductance_1e15_S_m2": {"(0001)": 0.295, "(10-10)": 0.224, "(11-20)": 0.226, "(10-11)": 0.251}}, "HSE06": {"rho_lambda_1e-16_ohm_m2": {"along a": 36.9, "along c": 25.5, "mean": 32.1}, "mean_speed_1e5_m_s": 5.01, "ballistic_conductance_1e15_S_m2": {"(0001)": 0.259, "(10-10)": 0.21, "(11-20)": 0.213, "(10-11)": 0.233}}, "r²SCAN with spin–orbit coupling": {"rho_lambda_1e-16_ohm_m2": {"along a": 39.8, "along c": 25.5, "mean": 33.5}, "mean_speed_1e5_m_s": 4.11, "ballistic_conductance_1e15_S_m2": {"(0001)": 0.257, "(10-10)": 0.197, "(11-20)": 0.198, "(10-11)": 0.222}}}, "at_0_K": {"Hall_coefficient_1e-10_m3_C": {"r²SCAN": {"equal_mean_free_paths": {"field along a": 0.987, "field along c": -20.3, "mean": -6.1}, "equal_relaxation_times": {"field along a": -3.7, "field along c": -23.5, "mean": -10.3}}}, "largest_change_of_a_component_with_finer_meshes_and_sheets_in_r²SCAN": {"equal_mean_free_paths": {"1e-10_m3_C": 0.03, "percent_of_the_largest_component": 0.1}, "equal_relaxation_times": {"1e-10_m3_C": 0.026, "percent_of_the_largest_component": 0.1}}}, "copper_calculated_likewise": {"Hall_coefficient_at_295_K_1e-10_m3_C": {"with_the_phonons'_scattering": {"r²SCAN": -0.399, "PBEsol": -0.389, "RPBE": -0.477}, "equal_mean_free_paths": {"r²SCAN": -0.357, "PBEsol": -0.358, "LAK": -0.35, "HSE06": -0.375}, "equal_relaxation_times": {"r²SCAN": -0.452, "PBEsol": -0.453, "LAK": -0.444, "HSE06": -0.472}}, "transverse_magnetoresistance_at_100_T_nm_percent": {"r²SCAN": 0.027, "PBEsol": 0.027, "LAK": 0.027, "HSE06": 0.028}}, "structure_in_r²SCAN": {"conventional_cell": {"lengths_A": [5.5541, 5.5541, 7.9748], "angles_deg": [90.0, 90.0, 120.0]}, "primitive_vectors_A": [[5.5541, 0.0, 0.0], [-2.7771, 4.81, 0.0], [0.0, 0.0, 7.9748]], "fractional_sites": [["La", 0.5, 0.0, 0.0], ["La", 0.0, 0.5, 0.6667], ["La", 0.5, 0.5, 0.3333], ["Pt", 0.1544, 0.3089, 0.0], ["Pt", 0.6911, 0.8456, 0.6667], ["Pt", 0.1544, 0.8456, 0.3333], ["Pt", 0.8456, 0.6911, 0.0], ["Pt", 0.3089, 0.1544, 0.6667], ["Pt", 0.8456, 0.1544, 0.3333], ["B", 0.5, 0.0, 0.5], ["B", 0.0, 0.5, 0.1667], ["B", 0.5, 0.5, 0.8333]]}, "notes_on_the_results": {"doubts": ["For a field along at least one axis, the Hall coefficient's sign depends on the scattering."]}, "run_times": ["r²SCAN relaxation of the crystal, with a search for lower electronic states, in our DFT code (12 atoms): 149 s on 32 vCPUs (AMD EPYC).", "r²SCAN Fermi sheets at 295 K, with their orbits in a magnetic field, in our DFT code (12 atoms): 113 s on 16 vCPUs (AMD EPYC).", "r²SCAN Fermi sheets at 0 K, with their orbits in a magnetic field, in our DFT code, 2 runs (12 atoms): 35 to 191 s each on 16 vCPUs (AMD EPYC, Intel Xeon).", "PBEsol Fermi sheets at 295 K, with their orbits in a magnetic field, in our DFT code (12 atoms): 103 s on 16 vCPUs (Intel Xeon).", "LAK Fermi sheets at 295 K, with their orbits in a magnetic field, in our DFT code (12 atoms): 78 s on 16 vCPUs (AMD EPYC).", "HSE06 Fermi sheets at 295 K, with their orbits in a magnetic field, in our DFT code (12 atoms): 139 s on 16 vCPUs (Intel Xeon).", "r²SCAN with spin–orbit coupling Fermi sheets at 295 K, with their orbits in a magnetic field, in our DFT code, in which at least one calculation stopped for want of memory: 186 s on 16 vCPUs (AMD EPYC).", "r²SCAN with spin–orbit coupling Fermi sheets at 295 K, with their orbits in a magnetic field, in our DFT code (12 atoms): 130 s on 16 vCPUs (Intel Xeon).", "r²SCAN with spin–orbit coupling Fermi sheets at 295 K, for the sum over their triangles, in our DFT code (12 atoms): 321 s on 16 vCPUs (AMD EPYC)."]}